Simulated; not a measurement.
{"formula": "Ba3CaGe2O8", "space_group": "P-3m1", "property": "spin–orbit splittings at the band edges", "method": {"name": "r²SCAN with spin–orbit coupling", "program": "dft", "known_error": "In our tests on 11 semiconductors with no atom heavier than tellurium, r²SCAN's split-off energies were typically 5% under the measured ones (in Carrier and Wei, arXiv:cond-mat/0403409), while its gaps are usually too narrow, and its spin splittings have had only one test against measurement (Sakano et al., arXiv:1205.3005)."}, "notes": ["The bands, and so the gap, were made self-consistent with spin–orbit coupling, with no atom moved.", "The crystal has an inversion, which with time reversal keeps every level twofold, so no band's spins are split.", "The remaining notes are on the crystal's structure and ground state.", "The gap in r²SCAN is typically 20 to 30% too narrow, by our tests."], "structure": {"cell": {"a": 5.895, "c": 7.492}, "sites": [["Ba", "1a", 0, 0, 0], ["Ba", "2d", "1/3", "2/3", 0.3403], ["Ca", "1b", 0, 0, 0.5], ["Ge", "2d", "1/3", "2/3", 0.7861], ["O", "2d", "1/3", "2/3", 0.0158], ["O", "6i", 0.1744, 0.8256, 0.692]], "relaxed_in": "r²SCAN", "starting_structure": "a calculated one from the Alexandria database"}, "values": {"r²SCAN_gap_without_the_coupling_eV": 5.04, "r²SCAN_gap_with_the_coupling_eV": 5.05, "valence_top_at": "K", "conduction_bottom_at": "Γ", "valence_spin_splitting_meV": 0, "valence_spin_splitting_coefficient_α_eV_Å": 0, "conduction_spin_splitting_meV": 0, "conduction_spin_splitting_coefficient_α_eV_Å": 0}, "ground_state": {"method": "r²SCAN", "program": "dft", "energy_above_hull_meV_per_atom": 0, "magnetic_order": "none"}, "notes_on_the_results": {"notes": ["Without the coupling, neither edge is a threefold level that lies clear of the other bands, so no split-off energy is given."]}, "run_times": {"this_property": ["r²SCAN+SOC single point with band energies (14 atoms, 48 k-points, with a search for the band edges over many further k-points): 13 s on 16 vCPUs (AMD EPYC)."]}}